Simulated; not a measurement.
{"what": "Modifying a surface, as before an etch: O replaced by S, on bare anatase TiO₂(101)", "coverage": "3 exchanges in the cell, which is 2.6 per nm², or 1/2 for each (1×1) cell of the unreconstructed face", "series": "The coverage changes, through 1, 2, 3, 4, 6 and 9 in the cell.", "method": "Plane-wave PAW DFT in our DFT code, with a smooth cutoff centred on 570 eV, a Γ-centred 2×2 mesh, a dipole correction, and Gaussian smearing of 0.02 eV, extrapolated to zero. Slabs and gases were relaxed in r²SCAN+rVV10. RPBE, rev-vdW-DF2 and HSE06 are single points on the r²SCAN+rVV10 structures and lattice, and of those only rev-vdW-DF2 has dispersion. The cell keeps the untreated lattice, so a modified layer can be strained. Energies have no zero-point, thermal or spin–orbit terms, and none is a barrier. Each slab's energy had a search for lower electronic states, spin-polarised ones included (a lighter one in HSE06). Each gas is the lowest of a few shapes, in each functional's own lowest spin, which needn't be the measured ground state.", "starting_surface": "Ti₄₈O₉₆, over 116.0 Å². The slab was cut from the bulk crystal, with 4 corrugated layers, of which the lowest is held. Its back is bare and relaxed.", "search": "Basin hopping with short anneals, on the learned potentials PET-MAD-XS and PET-MAD-S (1.6), which have no spin, tried 7,898 structures, with the added atoms on the surface, in its bonds and beneath it. The surface's own atoms could move, but none was added or lost beyond the exchange, which fixes only the net composition. A structure didn't count if a molecule had come off, if two like added atoms had bonded, if one lay among the held atoms, or if it stood over 6 Å above the starting top. DFT calculated 11 of them and relaxed 3, with PET-MAD-S choosing the optimiser's steps. The lowest in this cell needn't be the real surface's form, nor one that it can reach.", "known_errors": "This surface's values haven't been checked against measurements. On elemental metals, r²SCAN+rVV10 overbound 14 measured adatoms by a mean 12% of their bonds (0.41 eV), and RPBE erred by 5%. Against nine measured enthalpies of reactions among main-group gases, the bare electronic energies were off by a mean 2% (0.16 eV) in r²SCAN+rVV10, 8% in RPBE, 5% in rev-vdW-DF2 and 2% in HSE06. Against four of tungsten's fluorides, which also lack spin–orbit coupling, r²SCAN+rVV10 overbound by a mean 7% (0.9 eV). Removal energies haven't been checked against measurements, and aren't etch rates. They can jump by several eV between coverages, with how well the hole heals. Of about 1,600 whose remaining atoms another calculation also reached, a fifth were over 10% lower with the rest in its lowest known form. RPBE's removal energies can be far below the others'. In one test each on Si, TiN and HfO₂, relaxing the slabs in RPBE at its own volume raised them by 1, 5 and 19% (up to 0.65 eV), which closed under a fifth of that difference. A second search, twice as hard and from another seed, ended over 0.05 eV a cell above or below the first in 3 of 78 plain overlayers, and in 33 of 76 rebuilt layers. Those 33 differed by a median 3% of the mean reaction energy (0.04 eV), and four by over 10%. On the same structures and one k-point, VASP differed from our DFT code by a mean 0.7% in both 173 reaction energies (0.01 eV) and 100 removal energies (0.03 eV).", "lowest_structure_in_r²SCAN+rVV10": "The added atoms lie on the surface, and break none of its back bonds.", "reaction_energies_eV (negative is downhill)": [{"reaction": "O(surface) + H₂S(g) → S(surface) + H₂O(g)", "mean_from_the_starting_surface": {"r²SCAN+rVV10": 0.2, "RPBE": 0.38, "rev-vdW-DF2": 0.21, "HSE06": 0.22}, "methods_on_its_sign": "they agree", "mean_from_2_to_3_in_the_cell": {"r²SCAN+rVV10": 0.18, "RPBE": 0.38, "rev-vdW-DF2": 0.18, "HSE06": 0.21}}, {"reaction": "O(surface) + 1/2 S₂(g) → S(surface) + 1/2 O₂(g)", "mean_from_the_starting_surface": {"r²SCAN+rVV10": 1.86, "RPBE": 1.98, "rev-vdW-DF2": 1.87, "HSE06": 1.89}, "methods_on_its_sign": "they agree"}], "the_modified_layer": {"about": "All in r²SCAN+rVV10, as means over each group. For the surface's own atoms, two numbers are the values before and after the modification. Bonds are judged by distance. A back bond joins two of the starting surface's atoms, other than H and terminal groups, and counts as broken once it's 25% longer or another atom has gone into it. ICOHP (more negative for a stronger covalent bond, and not a bond energy) and the bond order ICOBI come from our DFT code's own, still provisional projection, and compare only between bonds of the same elements. Bader's charges are left out where their basins are in doubt. Löwdin's depend on the projection, and show only trends.", "added_atoms": [{"atoms": "3 S, bonded to 2 Ti", "height_over_those_Å": 1.74, "Bader_charge_e": -0.84, "Löwdin_charge_e": -0.39, "S–Ti": {"length_Å": 2.306, "range_Å": [2.25, 2.36], "ICOHP_eV": -4.29, "ICOBI": 1.03}}], "lowest_and_highest_added_atom_over_the_starting_top_Å": [0.57, 0.57], "mean_distance_to_the_nearest_like_added_atom_Å": {"S": 3.78}, "the_surface's_atoms": [{"atoms": "6 Ti, bonded to 1 S of the added atoms", "rise_Å": -0.03, "Bader_charge_e": [2.31, 2.21], "change_of_Löwdin_charge_e": -0.13, "back_bonds_an_atom": {"before": 5.5, "kept": 4.5, "lost_in_the_exchange": 1.0}, "kept_back_bonds": {"to": "O", "length_Å": [1.971, 1.953], "ICOHP_eV": [-4.08, -4.2], "ICOBI": [0.606, 0.617]}}], "broken_back_bonds_in_the_cell": 0}, "levels_eV": {"about": "The edges are the highest filled and lowest empty levels on the mesh, from the vacuum over the top face. The whole slab's are often states of its untreated back, so the upper half's take only levels with a third or more of their weight above about the starting slab's middle, and can jump by 1 eV or more as a level crosses that share. They are a thin slab's, which may be surface states, and aren't the bulk's ionisation energy or electron affinity.", "edges": {"r²SCAN+rVV10": {"before": {"whole_slab": [-7.74, -5.0], "upper_half": [-7.74, -5.0]}, "after": {"whole_slab": [-6.89, -5.42], "upper_half": [-6.89, -5.42]}}, "HSE06": {"before": {"whole_slab": [-8.47, -4.59], "upper_half": [-8.47, -4.59]}, "after": {"whole_slab": [-7.25, -5.02], "upper_half": [-7.25, -5.02]}}}, "rise_of_the_vacuum_level_over_the_held_atoms'_potential": {"r²SCAN+rVV10": 0.44, "RPBE": 0.44, "rev-vdW-DF2": 0.36, "HSE06": 0.45}}, "other_structures": {"others_that_r²SCAN+rVV10_relaxed_to_within_0.01_to_0.2_eV_a_cell": 1, "some_with_other_sites_or_bonds (which needn't be the next lowest)": [{"r²SCAN+rVV10_energy_above_this_one_eV_a_cell": 1.52, "added_atoms": "2 S bonded to 2 Ti; 1 S bonded to 3 Ti, with at least one of those over 0.6 Å above it. Broken bonds of the surface's own: 0."}]}, "structure": {"about": "Relaxed in r²SCAN+rVV10, in Cartesian Å, and without its 102 deepest atoms.", "cell": [[11.325, 0.0, 0.0], [0.0, 10.247, 0.0], [0.0, 0.0, 32.0]], "added": ["S 11.32 7.79 15.37", "S 7.55 7.79 15.37", "S 3.77 7.79 15.37"], "others": ["O 9.44 2.63 14.80", "O 1.89 2.63 14.80", "O 5.66 2.63 14.80", "O 11.32 0.55 14.15", "O 3.77 0.55 14.15", "O 7.55 0.55 14.15", "O 1.89 5.60 14.07", "O 9.44 5.60 14.07", "O 5.66 5.60 14.06", "Ti 1.89 1.04 13.94", "Ti 5.66 1.05 13.94", "Ti 9.44 1.05 13.94", "Ti 7.55 6.08 13.91", "Ti 11.32 6.08 13.91", "Ti 3.77 6.08 13.91", "Ti 9.44 3.79 13.37", "Ti 1.89 3.79 13.37", "Ti 5.66 3.79 13.37", "O 3.77 4.14 13.37", "O 11.32 4.14 13.37", "O 7.55 4.14 13.37", "Ti 11.32 9.01 13.35", "Ti 7.55 9.01 13.35", "Ti 3.77 9.01 13.35", "O 1.89 9.36 13.35", "O 5.66 9.36 13.35", "O 9.44 9.36 13.35", "O 7.55 7.17 12.50", "O 11.32 7.17 12.50", "O 3.77 7.17 12.50", "O 1.89 1.96 12.42", "O 9.44 1.96 12.42", "O 5.66 1.96 12.42", "O 3.77 9.37 11.34", "O 7.55 9.37 11.34", "O 11.32 9.37 11.34", "O 9.44 4.22 11.34", "O 5.66 4.22 11.34", "O 1.89 4.22 11.34"]}, "run_times": ["r²SCAN+rVV10 relaxation of the starting surface in our DFT code, with other functionals' single points (144 atoms): 764 s on 16 vCPUs (AMD EPYC).", "r²SCAN+rVV10 relaxations of a gas in our DFT code, with other functionals' single points, 4 runs (2 to 3 atoms): 143 to 800 s each on 8 vCPUs (AMD EPYC).", "relaxations with the treatment undone, on the learned potential PET-MAD-S (1.6): 205 s on 16 vCPUs (Intel Xeon).", "HSE06 single points in our DFT code, from r²SCAN+rVV10's states (144 atoms): 64 s on one H100.", "basin hopping on the learned potentials PET-MAD-XS and PET-MAD-S (1.6), 2 runs (144 atoms): 1,334 to 1,545 s each on 16 vCPUs (AMD EPYC).", "r²SCAN+rVV10 relaxations of a coverage's candidates in our DFT code, with other functionals' single points (144 atoms): 6,025 s on 16 vCPUs (Intel Xeon Platinum 8259CL).", "HSE06 single points in our DFT code, from r²SCAN+rVV10's states (144 atoms): 1,474 s on 32 vCPUs (Intel Xeon)."]}